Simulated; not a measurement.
{"series": "O between two crystals of B2 RuSi(110)", "what_changes": "its amount", "about": "These values are gathered from the members' own records, and the series may have further members that aren't given here. A pair of members is compared in the methods that have both. The methods disagree on it if two put it in opposite orders, each by more than any stated margin, and it's otherwise too close to tell if one is within that margin. Signs are counted likewise. A percentage is null where the mean size is within the margin. Agreement between methods doesn't show that they're right.", "quantities": [{"quantity": "the specific resistance at 300 K, in fΩ m²", "methods_and_checks": ["Landauer transmission at zero bias between perfect leads, by plane-wave DFT, with every method on one structure. The value is 1/G − (1/G₁ + 1/G₂)/2, where G₁ and G₂ are the ballistic conductances of the two leads alone. A join with foreign atoms is in the lowest form that was found with the conductors' faces free to rearrange, and not as a process would leave it. Leads of one conductor are aligned or twinned, so their clean join has no ordinary grain boundary and little or no resistance, whereas two conductors' has its own. Its values can differ twofold between nearly tied forms, or between repeats. This method missed its lab check. On sharp joins of 27 pairs of elemental metals, the main method differed from the resistances measured in cold, mostly sputtered multilayers by a factor of 1.8 on average, with 16 too high, and several off by over threefold. A magnet counted by a quarter of the sum of its two spins' resistances. Without the 4 pairs that mix most in those samples the mean factor was 1.6. Where two pairs' measurements differ by over 75%, it ordered them rightly 83% of the time. Through a layer of h-BN it was many orders of magnitude under the one measurement, whose transferred sheet may not have been in clean contact. We found no usable measurement for a conducting liner, a residue or a compound's join."], "members": [{"member": "about 3 O atoms per nm²", "note": "It has 3.3 per nm². From the bottom up, the repeat's layers of atoms around the O are 5 Ru + 5 Si / 4 Ru + 3 Si + 1 O / 2 Si / 4 Ru + 3 Si + 1 O / 5 Ru + 5 Si, with 2.1, 1.0, 1.0 and 2.1 Å between their mean heights. The plane there that the fewest bonds between the leads' atoms cross has 73% as many as in the lower crystal, counting a bond as fading from 2.6 to 2.9 Å. Other forms, in r²SCAN: 3.26 (0.08 J/m² higher) and 3.43 (0.12 J/m² higher).", "r²SCAN": 3.29, "PBEsol": 3.02, "LAK": 3.32}, {"member": "about 7.5 O atoms per nm²", "note": "It has 6.7 per nm². From the bottom up, the repeat's layers of atoms around the O are 5 Ru + 5 Si / 5 Ru + 4 Si / 5 Si + 3 Ru + 2 O (over 1.2 Å) / 2 O / 5 Ru + 4 Si / 5 Ru + 5 Si, with 2.0, 2.0, 1.1, 1.3 and 2.0 Å between their mean heights. The plane there that the fewest bonds between the leads' atoms cross has 55% as many as in the lower crystal, counting a bond as fading from 2.6 to 2.9 Å. Other forms, in r²SCAN: 4.68 (0.04 J/m² higher) and 6.18 (0.05 J/m² higher).", "r²SCAN": 7.16, "PBEsol": 6.02, "LAK": 7.84}], "agreement": {"margin": 0.02, "all methods": {"on_each_member's_sign": {"agree": 2, "disagree": 0}, "on_each_pair's_order": {"agree": 1, "disagree": 0}}, "PBEsol against r²SCAN": {"on_each_member's_sign": {"agree": 2, "disagree": 0}, "on_each_pair's_order": {"agree": 1, "disagree": 0}, "mean_difference": -0.705, "mean_absolute_difference_as_percent_of_the_mean_size": 13.5, "mean_absolute_difference_in_changes_between_members_as_percent_of_their_mean_size": 22.5}, "LAK against r²SCAN": {"on_each_member's_sign": {"agree": 2, "disagree": 0}, "on_each_pair's_order": {"agree": 1, "disagree": 0}, "mean_difference": 0.355, "mean_absolute_difference_as_percent_of_the_mean_size": 6.8, "mean_absolute_difference_in_changes_between_members_as_percent_of_their_mean_size": 16.8}}}, {"quantity": "the least work of separation that was found, with the foreign atoms free to take either face, in J/m²", "methods_and_checks": ["Plane-wave DFT, at 0 K, with the other methods as single points. A join with foreign atoms is in the lowest form that was found with the conductors' faces free to rearrange, and not as a process would leave it. Leads of one conductor are aligned or twinned, so their clean join has no ordinary grain boundary and little or no resistance, whereas two conductors' has its own. Its values can differ twofold between nearly tied forms, or between repeats. The work of separation is the least that was found for a cut at the join, with the foreign atoms free to take any place on either face, so a fast crack may need more. The leads' atoms only relax after each such move, though that can rebuild a face. None comes from or goes to the bulk on parting, so the faces keep any vacancies of the join. Works of adhesion missed our lab check, on 12 similar pairs, nearly all with Cu. Clean cells at 0 K differed from the measurements, most of which were made hot, by 99% of their size on average (10 too high)."], "members": [{"member": "about 3 O atoms per nm²", "note": "It has 3.3 per nm². From the bottom up, the repeat's layers of atoms around the O are 5 Ru + 5 Si / 4 Ru + 3 Si + 1 O / 2 Si / 4 Ru + 3 Si + 1 O / 5 Ru + 5 Si, with 2.1, 1.0, 1.0 and 2.1 Å between their mean heights. The plane there that the fewest bonds between the leads' atoms cross has 73% as many as in the lower crystal, counting a bond as fading from 2.6 to 2.9 Å. On parting, 2 Si of the leads moved by over 1 Å (up to 1.6), and the work includes whatever that rebuilding gains.", "r²SCAN": 3.38, "PBEsol": 3.56, "RPBE": 2.58}, {"member": "about 7.5 O atoms per nm²", "note": "It has 6.7 per nm². From the bottom up, the repeat's layers of atoms around the O are 5 Ru + 5 Si / 5 Ru + 4 Si / 5 Si + 3 Ru + 2 O (over 1.2 Å) / 2 O / 5 Ru + 4 Si / 5 Ru + 5 Si, with 2.0, 2.0, 1.1, 1.3 and 2.0 Å between their mean heights. The plane there that the fewest bonds between the leads' atoms cross has 55% as many as in the lower crystal, counting a bond as fading from 2.6 to 2.9 Å. On parting, 2 Si of the leads moved by over 1 Å (up to 1.7), and the work includes whatever that rebuilding gains.", "r²SCAN": 2.15, "PBEsol": 2.37, "RPBE": 1.47}], "agreement": {"margin": 0.05, "all methods": {"on_each_member's_sign": {"agree": 2, "disagree": 0}, "on_each_pair's_order": {"agree": 1, "disagree": 0}}, "PBEsol against r²SCAN": {"on_each_member's_sign": {"agree": 2, "disagree": 0}, "on_each_pair's_order": {"agree": 1, "disagree": 0}, "mean_difference": 0.2, "mean_absolute_difference_as_percent_of_the_mean_size": 7.2, "mean_absolute_difference_in_changes_between_members_as_percent_of_their_mean_size": 3.3}, "RPBE against r²SCAN": {"on_each_member's_sign": {"agree": 2, "disagree": 0}, "on_each_pair's_order": {"agree": 1, "disagree": 0}, "mean_difference": -0.74, "mean_absolute_difference_as_percent_of_the_mean_size": 26.8, "mean_absolute_difference_in_changes_between_members_as_percent_of_their_mean_size": 9.8}}}]}